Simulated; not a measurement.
{"formula": "C18H6S3", "space_group": "P2_1", "property": "relaxed structure and formation energy", "method": {"name": "r²SCAN+rVV10", "program": "dft", "known_error": "On molecular and organic crystals with hydrogen in our tests, none with a Hubbard U, it put 14 formation energies 0.1 eV per atom below their measured enthalpies, and made volumes 5% too small, on average. Its competing phases and elements may have used any of our builds. Put on one zero, their energies agreed within 0.13 meV per atom in nine of ten, but about one magnetic run in fifty ended in another state."}, "notes": ["The hull is built from a list of measured and predicted phases of these elements, in the same method. Most of those were relaxed by a learned potential and then loosely by DFT, which in a few left the potential's cell as it was.", "The formation energy leaves out zero-point energy, which matters with so much hydrogen.", "The cohesive energy is relative to free atoms, and not to free molecules.", "An organic compound can lie far above the hull and still keep, since its bonds change only over high barriers.", "The groups are judged by their atoms' distances, and leave out bonds to metals.", "A label such as C1 counts that element's sites, in the structure's order.", "The formation energy is relative to graphite, H₂ molecules and orthorhombic S₈.", "Our list of phases has no other structure of this formula, so none was compared.", "In a crystal of molecules, the gap in r²SCAN+rVV10 was typically 35 to 45% narrower than by G₀W₀ in our tests."], "structure": {"cell": {"a": 9.659, "b": 7.177, "c": 9.811, "beta": 119.04}, "sites": [["C", "2a", 0.0104, 0, 0.2918], ["C", "2a", 0.0125, 0.6269, 0.0957], ["C", "2a", 0.0314, 0.5274, 0.2255], ["C", "2a", 0.0671, 0.9567, 0.5951], ["C", "2a", 0.0871, 0.456, 0.5286], ["C", "2a", 0.0951, 0.9944, 0.7475], ["C", "2a", 0.1194, 0.4872, 0.6811], ["C", "2a", 0.1416, 0.1839, 0.0125], ["C", "2a", 0.1663, -0.0002, 0.4167], ["C", "2a", 0.1879, 0.5239, 0.3506], ["C", "2a", 0.1961, 0.9879, 0.5717], ["C", "2a", 0.2151, 0.491, 0.5015], ["C", "2a", 0.2465, 0.0604, 0.8483], ["C", "2a", 0.2691, 0.1524, 0.9839], ["C", "2a", 0.2975, 0.6181, 0.3226], ["C", "2a", 0.3524, 0.5523, 0.6317], ["C", "2a", 0.4426, 0.6663, 0.4526], ["C", "2a", 0.4693, 0.6343, 0.605], ["H", "2a", 0.0067, 0.5209, 0.8246], ["H", "2a", 0.1627, 0.2666, 0.1133], ["H", "2a", 0.2616, 0.0199, 0.3901], ["H", "2a", 0.382, 0.2163, 0.0617], ["H", "2a", 0.4214, 0.1867, 0.2997], ["H", "2a", 0.4684, 0.2429, 0.5613], ["S", "2a", 0.2024, 0.6976, 0.1262], ["S", "2a", 0.322, 0.5478, 0.7964], ["S", "2a", 0.3624, 0.0509, 0.7528]], "relaxed_in": "r²SCAN+rVV10", "before_relaxation": {"source": "a measured one from the Crystallography Open Database", "space_group": "P2_1", "cell": {"a": 9.785, "b": 7.305, "c": 9.929, "beta": 118.84}, "sites": [["C", "2a", 0.0107, 0, 0.2973], ["C", "2a", 0.0124, 0.6264, 0.0976], ["C", "2a", 0.0315, 0.5296, 0.2262], ["C", "2a", 0.0658, 0.9587, 0.5952], ["C", "2a", 0.0862, 0.4585, 0.5258], ["C", "2a", 0.0938, 0.9973, 0.7477], ["C", "2a", 0.1183, 0.4874, 0.6768], ["C", "2a", 0.1409, 0.1805, 0.0098], ["C", "2a", 0.1623, 0.0001, 0.4181], ["C", "2a", 0.1852, 0.5254, 0.3487], ["C", "2a", 0.1932, 0.9878, 0.5727], ["C", "2a", 0.2137, 0.4927, 0.4985], ["C", "2a", 0.2423, 0.0605, 0.846], ["C", "2a", 0.265, 0.1488, 0.9813], ["C", "2a", 0.2948, 0.6178, 0.3223], ["C", "2a", 0.3481, 0.5516, 0.6262], ["C", "2a", 0.4367, 0.6651, 0.4498], ["C", "2a", 0.4633, 0.6339, 0.5988], ["H", "2a", 0.0061, 0.5085, 0.803], ["H", "2a", 0.1591, 0.238, 0.1005], ["H", "2a", 0.2451, 0.0084, 0.3973], ["H", "2a", 0.3647, 0.1867, 0.053], ["H", "2a", 0.4416, 0.1676, 0.3183], ["H", "2a", 0.4854, 0.2184, 0.5652], ["S", "2a", 0.1998, 0.6961, 0.1263], ["S", "2a", 0.3188, 0.5456, 0.7904], ["S", "2a", 0.3579, 0.0486, 0.7517]]}}, "values": {"formation_energy_eV_per_atom": 0.134, "energy_above_hull_meV_per_atom": 205, "cohesive_energy_eV_per_atom": 5.87, "band_gap_eV": 2.66, "gap_is_direct": true, "least_direct_gap_eV": 2.66, "density_g_per_cm3": 1.78, "volume_Å3_per_atom": 11.01, "magnetic_order": "none", "covalent_groups_of_non_metals_per_formula_unit": {"C18H6S3": 1}, "dimensions_of_bonding": 0, "is_polar": true, "nearest_neighbours_Å": {"C–H": 1.08, "C–C": 1.39, "C–S": 1.78}, "neighbours": {"C1, C8, C9, C14, C17 and C18": "1 H at 1.08 Å and 2 C at 1.40 to 1.41 Å (C–C–C 121°)", "C2, C7, C11, C13, C15 and C16": "2 C at 1.39 to 1.41 Å (117° apart) and 1 S at 1.78 Å", "C3, C4, C5, C6, C10 and C12": "3 C at 1.39 to 1.41 Å", "H1, H2, H3, H4, H5 and H6": "1 C at 1.08 Å", "S1, S2 and S3": "2 C at 1.78 Å (92° apart)"}, "lowest_mixture_of_other_formulas": [{"formula": "C", "share_of_atoms": 0.611}, {"formula": "CH4", "space_group": "I-43m", "share_of_atoms": 0.278, "formation_energy_eV_per_atom": -0.258, "structure_is_from": "the Materials Project"}, {"formula": "S", "share_of_atoms": 0.111}], "energy_above_that_mixture_meV_per_atom": 205}, "measured": ["Measured at an unlisted temperature: a = 9.785 Å, b = 7.305 Å, c = 9.929 Å and β = 118.84° (Tan et al., Chemical Communications, 2017; COD 1546837). The relaxed volume is 4.3% smaller. In the measured cell, the relaxed fractional coordinates put every atom but H within 0.07 Å of its measured place, and every H within 0.27 Å. A measured place of H is often rough, above all where it was found with X-rays, which hardly see H and put it too near the atom that it is bonded to."], "notes_on_the_results": {"notes": ["DFT reaches this structure both by itself and after a learned potential has taken the relaxation's first steps. No distortion of lower symmetry was looked for, except any that an order of spins or orbitals brings, so the crystal may be unstable against one.", "The strongest bonds, judged by their lengths, form separate C₁₈H₆S₃ groups, and the shortest contact between those is H–H at 2.19 Å. Between atoms other than H it is C–C at 3.30 Å.", "No moments survive from a start with parallel spins.", "The band gap is direct, at Γ."]}, "run_times": {"relaxation_and_ground_state": ["The learned potential PET-MAD, first guess at the structure, which DFT may not use (54 atoms): 29 s on 4 vCPUs (AMD EPYC).", "r²SCAN+rVV10 single point, 2 runs (54 atoms, 16 k-points, spin-polarised): 21 to 22 s each on 16 vCPUs (Intel Xeon).", "r²SCAN+rVV10 relaxation, 5 runs (54 atoms): from 12 s (16 k-points, 2 steps) to 46 s (72 k-points, 2 steps) on 16 vCPUs, summing to 1.9 min.", "r²SCAN+rVV10 single point with band energies, 2 runs (54 atoms, 16 k-points): 9 s (bands at 5 k-points) and 32 s (bands at 68 k-points) on 16 vCPUs.", "Together these used 55 vCPU-minutes."]}}